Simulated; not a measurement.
{"formula": "Pb(OH)Br", "space_group": "Pnma", "property": "spin–orbit splittings at the band edges", "method": {"name": "r²SCAN with spin–orbit coupling", "program": "dft", "known_error": "In our tests on 11 semiconductors with no atom heavier than tellurium, r²SCAN's split-off energies were typically 5% under the measured ones (in Carrier and Wei, arXiv:cond-mat/0403409), while its gaps are usually too narrow, and its spin splittings have had only one test against measurement (Sakano et al., arXiv:1205.3005)."}, "notes": ["The bands, and so the gap, were made self-consistent with spin–orbit coupling, with no atom moved.", "The crystal has an inversion, which with time reversal keeps every level twofold, so no band's spins are split.", "Coordinates of k are in the reciprocal axes of the conventional cell.", "The remaining notes are on the crystal's structure and ground state.", "The gap in r²SCAN is typically 20 to 30% too narrow, by our tests.", "With spin–orbit coupling a gap in r²SCAN is usually too narrow, so it needn't be nearer the real one than the gap without."], "values": {"r²SCAN_gap_without_the_coupling_eV": 3.61, "r²SCAN_gap_with_the_coupling_eV": 3.25, "valence_top_at": "near k = (0.17, 0, 0)", "conduction_bottom_at": "near k = (0.31, 0, 0)", "valence_spin_splitting_meV": 0, "valence_spin_splitting_coefficient_α_eV_Å": 0, "conduction_spin_splitting_meV": 0, "conduction_spin_splitting_coefficient_α_eV_Å": 0}, "structure": {"cell": {"a": 7.447, "b": 4.11, "c": 10.078}, "sites": [["Pb", "4c", 0.1954, 0.25, 0.0822], ["O", "4c", 0.3794, 0.25, 0.4612], ["H", "4c", 0.3018, 0.25, 0.3842], ["Br", "4c", 0.4418, 0.25, 0.8187]], "relaxed_in": "r²SCAN", "starting_structure": "a calculated one from the Materials Project"}, "ground_state": {"method": "r²SCAN", "program": "dft", "energy_above_hull_meV_per_atom": 0, "magnetic_order": "none"}, "notes_on_the_results": {"notes": ["Without the coupling, neither edge is a threefold level that lies clear of the other bands, so no split-off energy is given."]}, "run_times": {"this_property": ["r²SCAN+SOC single point with band energies (16 atoms, 36 k-points, with a search for the band edges over many further k-points): 10 s on 16 vCPUs (AMD EPYC)."]}}